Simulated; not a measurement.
{"formula": "SrCoAs2O7", "space_group": "P2_1/c", "property": "electronic permittivity and Born charges", "method": {"name": "HSE06 perturbation theory, with the ions held, on the structure from r²SCAN+U (U = 2.3 eV on Co), in its magnetic order", "program": "dft", "known_error": "In our tests of HSE06 on 15 magnetic insulators, beside four in which it gave no value or didn't finish, the electronic permittivity was typically 6% from the measured one, and no crystal's mean error was much over 10%, except in two compounds of Eu, whose values were 20 and 51% too high."}, "notes": ["The indices and the reflectance, at normal incidence, hold well below the gap and above the vibrations, and the polarisability is by Clausius and Mossotti's relation. A single permittivity is a mean over directions, and the single index and the reflectance follow from the mean electronic permittivity. The principal indices are listed lowest first, and the birefringence is their spread.", "Tensors have x along a and y in the plane of a and b, and a Born tensor is that of the atom at its site's listed position, with a row for each direction of the field. An element's sites are numbered in the structure's order.", "The structure's stability wasn't tested in HSE06.", "The remaining notes are on the crystal's structure and ground state.", "In our tests on oxides, the gap in r²SCAN with a U missed measured ones by 0.5 eV on average, and was about as often too wide as too narrow.", "r²SCAN+U can choose the wrong magnetic order, or give one to a crystal that really has none."], "caution": "The crystal's structure or ground state is in some doubt; see the notes after the results.", "structure": {"cell": {"a": 5.54, "b": 8.386, "c": 14.119, "beta": 112.02}, "sites": [["Sr", "4e", 0.0101, 0.1708, 0.22], ["Co", "4e", 0.276, 0.6424, 0.6073], ["As", "4e", 0.3388, 0.1961, 0.0144], ["As", "4e", 0.4183, 0.0241, 0.6636], ["O", "4e", 0.0977, 0.1746, 0.9003], ["O", "4e", 0.1757, 0.0472, 0.7041], ["O", "4e", 0.2724, 0.0996, 0.1068], ["O", "4e", 0.3068, 0.6182, 0.7646], ["O", "4e", 0.3175, 0.1001, 0.5388], ["O", "4e", 0.3544, 0.6558, 0.4746], ["O", "4e", 0.501, 0.6651, 0.1539]], "relaxed_in": "r²SCAN+U (U = 2.3 eV on Co)", "starting_structure": "a measured one from the Crystallography Open Database"}, "values": {"electronic_permittivity": 3.0, "refractive_index": 1.73, "principal_refractive_indices": [1.723, 1.737, 1.738], "birefringence": 0.015, "reflectance_below_the_gap": 0.072, "electronic_polarisability_Å3_per_formula_unit": 14.5, "electronic_permittivity_tensor": [[3.02, 0, 0], [0, 3.02, 0], [0, 0, 2.97]], "born_charges_e": [{"site": "Sr", "mean": 2.63, "tensor": [[2.84, 0.1, 0], [-0.12, 2.51, -0.01], [-0.06, 0.11, 2.54]]}, {"site": "Co", "mean": 2.27, "tensor": [[2.29, 0.1, -0.32], [0.33, 2.4, 0.12], [0.06, 0.24, 2.12]]}, {"site": "As1", "mean": 3.55, "tensor": [[3.51, -0.07, 0.23], [0.11, 3.8, -0.26], [-0.34, 0.72, 3.34]]}, {"site": "As2", "mean": 3.49, "tensor": [[3.06, 0.02, -0.02], [-0.11, 3.8, -0.68], [0.06, 0.12, 3.6]]}, {"site": "O1", "mean": -1.7, "tensor": [[-1.99, -0.09, -0.44], [-0.18, -1.2, 0.06], [-0.49, -0.02, -1.91]]}, {"site": "O2", "mean": -1.65, "tensor": [[-2.02, 0.05, 0.33], [-0.01, -1.63, 0.1], [0.33, -0.04, -1.29]]}, {"site": "O3", "mean": -1.72, "tensor": [[-1.52, -0.13, 0.34], [-0.25, -1.98, 0.38], [0.39, 0.21, -1.64]]}, {"site": "O4", "mean": -1.73, "tensor": [[-1.66, 0.32, -0.26], [0.28, -1.62, 0.16], [-0.31, 0.25, -1.92]]}, {"site": "O5", "mean": -1.77, "tensor": [[-0.95, -0.15, 0.08], [-0.2, -2.33, 0.93], [0.18, 1.01, -2.01]]}, {"site": "O6", "mean": -1.66, "tensor": [[-2.19, -0.24, 0.15], [-0.17, -1.24, -0.06], [0.32, 0.15, -1.55]]}, {"site": "O7", "mean": -1.71, "tensor": [[-1.36, -0.07, -0.1], [-0.08, -2.5, 0.22], [-0.14, 0.38, -1.28]]}]}, "ground_state": {"method": "r²SCAN+U", "program": "dft", "energy_above_hull_meV_per_atom": 0, "magnetic_order": "antiferromagnetic", "kind_of_order_is_decided_in_this_method": false}, "notes_on_the_results": {"notes": ["The remaining notes are on the crystal's structure and ground state.", "The magnetic order is undecided, since the lowest states are too close to rank with confidence.", "The gap depends on the order: in r²SCAN+U and on the same k-points, another state, with a net moment of 1.5 μB per formula unit, has a gap that is 0.07 eV narrower."]}, "run_times": {"this_property": ["HSE06 single point (44 atoms, 6 k-points, spin-polarised): 15 min on 16 vCPUs (AMD EPYC).", "HSE06 DFPT permittivity and Born charges with their ground state (44 atoms, 6 k-points, further k-points of its own for the field's response, spin-polarised): 15 min on 32 vCPUs (AMD EPYC).", "Together these used 12 vCPU-hours."]}}